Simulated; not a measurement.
{"formula": "Y8GaSe4S3", "space_group": "R-3m", "property": "optical response and colour of a metal", "method": {"name": "r²SCAN", "program": "dft", "known_error": "In our tests on 21 metals, its reflectance near 633 nm missed the measured one by 4 percentage points in the median, but by 19 to 28 in copper, TiN and AuAl₂, and in an earlier test by 38 in VN."}, "notes": ["The spectrum is that of independent particles, without local fields or spin–orbit coupling. The free electrons' damping isn't calculated, but taken as 0.1 eV. The transitions between bands are smeared by 0.1 eV, and their lifetimes, which would smooth peaks and dips, are left out.", "A reflectance is a flat surface's at normal incidence, and the colour is that of its mirror reflection in daylight. They and ε are means over polarisations. The film is free-standing and has that mean ε, and the sunlight is AM1.5G. The sphere is far smaller than the wavelength, and a value for a range is a mean over photon energy.", "The lowest plasmon is taken as the first energy at which ε₁ rises through zero with an ε₂ under 2, or under 5 if that zero is sharp. The strongest peak of energy loss can lie far higher. Over 8 eV ε₁ often grazes zero, so the plasmon can be many eV wide, and another zero could have counted. Its energy hasn't been tested against measurement."], "values": {"unscreened_plasma_energy_of_free_electrons_eV": 3.13, "least_unscreened_plasma_energy_over_polarisations_eV": 2.5, "polarisation_of_plasmon_and_onset": "across c", "lowest_plasmon_eV": 16.94, "interband_onset_eV": null, "reflectance_percent": {"450 nm": 23, "550 nm": 33, "633 nm": 44, "650 nm": 46}, "permittivity_at_633_nm": {"ε1": -2.3, "ε2": 6.2}, "interband_ε2": {"0.5 eV": 54, "0.75 eV": 20, "1 eV": 15, "1.25 eV": 9.3, "1.5 eV": 9.6, "2 eV": 5.9, "3 eV": 4.9, "5 eV": 6.3}, "plasmonic_quality_−ε1/ε2_at_633_nm": 0.37, "colour_CIELAB": {"L*": 65, "a*": 5, "b*": 16, "C*": 17}, "sunlight_absorbed_by_an_opaque_piece_percent": 49, "daylight_through_a_10_nm_film_percent": 59, "width_of_hyperbolic_range_eV": 0.0, "absorption_of_a_small_sphere_in_water_um2_per_um3": {"400 to 700 nm": 31, "700 to 1350 nm": 13}, "mean_interband_ε2_from_800_to_2500_nm": 18}, "structure": {"cell": {"a": 8.021, "c": 19.998}, "sites": [["Y", "6c", 0, 0, 0.2578], ["Y", "18h", 0.1661, 0.8339, 0.0774], ["Ga", "3a", 0, 0, 0], ["Se", "3b", 0, 0, 0.5], ["Se", "9d", 0.5, 0, 0.5], ["S", "9e", 0.5, 0, 0]], "relaxed_in": "r²SCAN", "starting_structure": "a calculated one from the Alexandria database"}, "ground_state": {"method": "r²SCAN", "program": "dft", "energy_above_hull_meV_per_atom": 7, "magnetic_order": "none"}, "notes_on_the_results": {"notes": ["The free electrons' plasma energy is 3.13 eV (3.4 across c and 2.5 along c). The plasmon is given for light polarised across c, where the crystal conducts best. That polarisation's ε₁ first rises through zero at 2.46 eV, but with an ε₂ of 4.5 that is too damped to count as a plasmon. With such a loss a zero counts only if its width is under a fifth of its energy, and this one's width is 2.20 eV. The lowest zero that is sharp, or has little loss, is the plasmon at 16.94 eV.", "For light polarised across c, the ε₂ of the transitions between bands is already over 1 at 0.3 eV, the lowest energy that is looked at, so no onset is given. A clear window, in which it stays under 1 just above the plasmon, is looked for only where the plasmon lies under 5 eV.", "At 633 nm, depending on the polarisation, it reflects 43% across c and 46% along c, a contrast of 3 points.", "Between 0.5 and 5 eV, a small sphere of it in water absorbs with its most prominent peak at 2.08 eV, where its cross-section for each volume is 35 μm² per μm³ and ε is −1.3 + 5.3i. The sphere's plasmon needs ε₁ near −3.5 and a small ε₂.", "From 7.27 eV to 7.97 eV, ε₁ is negative for one polarisation and positive for another, and that is the widest of several such stretches. But to count as hyperbolic it has to be larger in size than ε₂ in both, and no such range is 0.05 eV wide. Within that stretch it comes nearest at 7.75 eV, where ε is 0.27 + 6.3i across c and −0.27 + 6.4i along c."]}, "run_times": {"this_property": ["r²SCAN single point with independent-particle optics (16 atoms, 6×6×6 k-mesh, 236 bands, k·p interpolation between the k-points): 3.2 min on 4 vCPUs (AMD EPYC)."]}}